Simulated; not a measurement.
{"formula": "YCu2ScO2Se2", "space_group": "P4mm", "property": "spin–orbit splittings at the band edges", "method": {"name": "r²SCAN with spin–orbit coupling", "program": "dft", "known_error": "In our tests on 11 semiconductors with no atom heavier than tellurium, r²SCAN's split-off energies were typically 5% under the measured ones (in Carrier and Wei, arXiv:cond-mat/0403409), while its gaps are usually too narrow, and its spin splittings have had only one test against measurement (Sakano et al., arXiv:1205.3005)."}, "notes": ["The bands, and so the gap, were made self-consistent with spin–orbit coupling, with no atom moved.", "The remaining notes are on the crystal's structure and ground state.", "r²SCAN puts Cu's and Ag's filled d levels too high, so such a compound's gap is typically 0.6 to 1.1 eV too narrow, and can close."], "structure": {"cell": {"a": 3.777, "c": 8.738}, "sites": [["Y", "1a", 0, 0, 0], ["Cu", "2c", 0.5, 0, 0.3764], ["Sc", "1b", 0.5, 0.5, 0.7583], ["O", "2c", 0.5, 0, 0.8634], ["Se", "1a", 0, 0, 0.5595], ["Se", "1b", 0.5, 0.5, 0.1841]], "relaxed_in": "r²SCAN", "starting_structure": "a calculated one from the Open Quantum Materials Database"}, "values": {"r²SCAN_gap_without_the_coupling_eV": 1.39, "r²SCAN_gap_with_the_coupling_eV": 1.33, "valence_top_at": "Γ", "conduction_bottom_at": "M", "valence_spin_splitting_meV": 0, "valence_spin_splitting_coefficient_α_eV_Å": "under 0.05", "conduction_spin_splitting_meV": 0, "conduction_spin_splitting_coefficient_α_eV_Å": "under 0.05"}, "ground_state": {"method": "r²SCAN", "program": "dft", "energy_above_hull_meV_per_atom": 52, "magnetic_order": "none"}, "notes_on_the_results": {"notes": ["Without the coupling, neither edge is a threefold level that lies clear of the other bands, so no split-off energy is given.", "Spins at the valence edge: the band's two branches lie within 1 meV of each other. Near Γ they have no splitting that is linear in k, or one with a coefficient under 0.05 eV Å. The fit gives about 0.006, which is too small to be resolved here.", "Spins at the conduction edge: the band's two branches lie within 1 meV of each other. Near M they have no splitting that is linear in k, or one with a coefficient under 0.05 eV Å. The fit gives about 0.033, which is too small to be resolved here."]}, "run_times": {"this_property": ["r²SCAN+SOC single point with band energies (8 atoms, 72 k-points, with a search for the band edges over many further k-points): 26 s on 16 vCPUs (AMD EPYC)."]}}